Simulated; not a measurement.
{"formula": "Ba4Au3In", "space_group": "Pmm2", "property": "optical response and colour of a metal", "method": {"name": "r²SCAN", "program": "dft", "known_error": "In our tests on 21 metals, its reflectance near 633 nm missed the measured one by 4 percentage points in the median, but by 19 to 28 in copper, TiN and AuAl₂, and in an earlier test by 38 in VN."}, "notes": ["The spectrum is that of independent particles, without local fields or spin–orbit coupling. The free electrons' damping isn't calculated, but taken as 0.1 eV. The transitions between bands are smeared by 0.1 eV, and their lifetimes, which would smooth peaks and dips, are left out.", "A reflectance is a flat surface's at normal incidence, and the colour is that of its mirror reflection in daylight. They and ε are means over polarisations. The film is free-standing and has that mean ε, and the sunlight is AM1.5G. The sphere is far smaller than the wavelength, and a value for a range is a mean over photon energy. The dip is the lowest clear local minimum from 390 to 750 nm, and its place is only rough.", "r²SCAN puts the filled d bands of Au too high, so any transitions from them begin too low, in a true metal by some tenths of an eV.", "The lowest plasmon is taken as the first energy at which ε₁ rises through zero with an ε₂ under 2, or under 5 if that zero is sharp. The strongest peak of energy loss can lie far higher."], "structure": {"cell": {"a": 4.57, "b": 5.052, "c": 12.282}, "sites": [["Ba", "1a", 0, 0, 0], ["Ba", "1b", 0, 0.5, 0.2931], ["Ba", "1c", 0.5, 0, 0.5104], ["Ba", "1d", 0.5, 0.5, 0.7717], ["Au", "1a", 0, 0, 0.7154], ["Au", "1b", 0, 0.5, 0.5678], ["Au", "1c", 0.5, 0, 0.2098], ["In", "1d", 0.5, 0.5, 0.0799]], "relaxed_in": "r²SCAN", "starting_structure": "a calculated one from the Alexandria database"}, "values": {"unscreened_plasma_energy_of_free_electrons_eV": 2.91, "least_unscreened_plasma_energy_over_polarisations_eV": 1.58, "polarisation_of_plasmon_and_onset": "along b", "lowest_plasmon_eV": 7.26, "interband_onset_eV": null, "reflectance_percent": {"450 nm": 32, "550 nm": 45, "633 nm": 54, "650 nm": 55}, "permittivity_at_633_nm": {"ε1": -4.5, "ε2": 8.1}, "dip_in_reflectance": {"wavelength_nm": 400, "reflectance_percent": 27}, "interband_ε2": {"0.5 eV": 56, "0.75 eV": 37, "1 eV": 24, "1.25 eV": 17, "1.5 eV": 14, "2 eV": 7.7, "3 eV": 4.8, "5 eV": 5.6}, "plasmonic_quality_−ε1/ε2_at_633_nm": 0.56, "colour_CIELAB": {"L*": 74, "a*": 0, "b*": 16, "C*": 16}, "sunlight_absorbed_by_an_opaque_piece_percent": 45, "daylight_through_a_10_nm_film_percent": 53, "width_of_hyperbolic_range_eV": 0.0, "absorption_of_a_small_sphere_in_water_um2_per_um3": {"400 to 700 nm": 36, "700 to 1350 nm": 8.9}, "mean_interband_ε2_from_800_to_2500_nm": 27}, "ground_state": {"method": "r²SCAN", "program": "dft", "energy_above_hull_meV_per_atom": 43, "magnetic_order": "none"}, "notes_on_the_results": {"notes": ["The free electrons' plasma energy is 2.91 eV (3.1 along a, 3.6 along b and 1.6 along c). The plasmon is given for light polarised along b, where the crystal conducts best. That polarisation's ε₁ first rises through zero at 2.19 eV, but with an ε₂ of 5.2 that is too damped to count as a plasmon. The lowest zero that is sharp, or has little loss, is the plasmon at 7.26 eV. By axis, the lowest plasmons are: 7.40 eV (a zero at 3.00 eV is too damped) along a, 7.26 eV (a zero at 2.19 eV is too damped) along b and 2.75 eV (a zero at 0.11 eV is too damped) along c.", "Up to 8 eV, the mean ε₂ of the transitions between bands has a local peak of 6.3 at 3.4 eV. For light polarised along b, the ε₂ of the transitions between bands is already over 1 at 0.3 eV, the lowest energy that is looked at, so no onset is given. A clear window, in which it stays under 1 just above the plasmon, is looked for only where the plasmon lies under 5 eV.", "At 633 nm, depending on the polarisation, it reflects 55% along a, 49% along b and 56% along c, a contrast of 7 points.", "Between 0.5 and 5 eV, a small sphere of it in water absorbs with its most prominent peak at 2.64 eV, where its cross-section for each volume is 48 μm² per μm³ and ε is −1.4 + 3.5i for the polarisation that absorbs most. By 5 eV that cross-section has risen further, to 81. The sphere's plasmon needs ε₁ near −3.5 and a small ε₂.", "From 3.38 eV to 4.31 eV, ε₁ is negative for one polarisation and positive for another, and that is the widest of several such stretches. But to count as hyperbolic it has to be larger in size than ε₂ in both, and no such range is 0.05 eV wide. Within that stretch it comes nearest at 4.12 eV, where ε is 2.9 + 5.2i along a, −1.2 + 5.5i along b and 0.27 + 5.7i along c."]}, "run_times": {"this_property": ["r²SCAN single point with independent-particle optics (8 atoms, 210 k-points, 105-point k-mesh for the optics, 154 bands, k·p interpolation between the k-points): 2.2 min on 4 vCPUs (AMD EPYC)."]}}